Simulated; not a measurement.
{"formula": "BaRhAs2", "space_group": "Cmcm", "property": "Bader charges", "method": {"name": "r²SCAN, with Bader's analysis of the density", "program": "our DFT code", "known_error": "In our tests on over 100 crystals, our DFT code's and VASP's mean charges of an element differed by 0.01 e in the median, and by about 0.3 e at most, in perchlorates, where our DFT code's match a calculation with all the electrons."}, "notes": ["Sites are numbered by element in the order of the structure's list, and are given only where an element's atoms differ by 0.05 e or more.", "A Bader charge is not an oxidation state: in a salt it's usually smaller, and in an alloy it also counts how the atoms share the space.", "Our own script averages the atoms' charges, and gives any maximum of the density on a bond between two like atoms of a non-metal or metalloid to those atoms.", "Electrons between the atoms, as in an electride, count as an atom's unless the density has a maximum there."], "structure": {"cell": {"a": 4.656, "b": 17.219, "c": 4.564}, "sites": [["Ba", "4c", 0, 0.1034, 0.25], ["Rh", "4c", 0, 0.3093, 0.25], ["As", "4c", 0, 0.453, 0.25], ["As", "4c", 0, 0.7498, 0.25]], "relaxed_in": "r²SCAN", "starting_structure": "a calculated one from the Alexandria database"}, "values": {"mean_charges_e": {"Ba": 1.29, "Rh": -0.35, "As": -0.47}, "charges_of_unlike_sites_e": {"As1": -0.68, "As2": -0.27}, "mean_basin_volumes_Å3": {"Ba": 25.1, "Rh": 19.2, "As": 23.6}}, "ground_state": {"method": "r²SCAN", "program": "our DFT code", "energy_above_hull_meV_per_atom": 50, "magnetic_order": "none"}, "run_times": {"this_property": ["Our DFT code, r²SCAN single point with Bader charges (8 atoms, 512 k-points): 27 s on 4 vCPUs (AMD EPYC)."]}}